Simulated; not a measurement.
{"series": "decomposition of an adsorbed fragment, as the reaction changes (crystal: Si; face: (001)-2×1; cover of the other sites: none; site: the two atoms of one dimer; other atom's group: H; strain: strained by +3.0% in its plane)", "what_changes": "the reaction", "about": "These values are gathered from the members' own records, and the series may have further members that aren't given here. A pair of members is compared in the methods that have both. The methods disagree on it if two put it in opposite orders, each by more than any stated margin, and it's otherwise too close to tell if one is within that margin. Signs are counted likewise. A percentage is null where the mean size is within the margin. Agreement between methods doesn't show that they're right.", "quantities": [{"quantity": "the barrier from the lowest earlier minimum on the surface to the saddle, in eV"}, {"quantity": "the largest rise on the whole way from the reactants to the products, any desorption included, in eV"}, {"quantity": "the reaction energy, in eV", "methods_and_checks": ["Plane-wave PAW DFT on slabs in the DFT code, with no zero-point terms. A learned potential proposed the structures, r²SCAN+rVV10 converged them, and any other method is a single point on those. This sort of step missed our check against measurements. Against a barrier that we estimated from the measured lifetime of SiH₃ on Si(001) and an assumed prefactor, with zero-point terms added and the lowest of our mechanisms, r²SCAN+rVV10 was 0.34 eV too low (36% of its size). On the same structures the error was 0.34 eV (37%) in HSE06-D3(BJ), 0.53 eV (56%) in rev-vdW-DF2, 0.40 eV (43%) in RPBE. RPBE has no dispersion term, so can put a state that dispersion binds, as it does a large adsorbed molecule, far too high. The methods' agreement is therefore also counted without it."], "members": [{"member": "BH₂* → BH* + H*, at the two atoms of one dimer (Si–BH₂ and Si–H)", "note": "Its own record lists a doubt. In one of its states a bare dimer is flat, and the methods disagree on what that costs. The program warned of one of its states in rev-vdW-DF2 and RPBE.", "r²SCAN+rVV10": -0.74, "HSE06-D3(BJ)": -0.55, "rev-vdW-DF2": -0.29, "RPBE": -0.28}, {"member": "GeH₃* → GeH₂* + H*, at the two atoms of one dimer (Si–GeH₃ and Si–H)", "note": "Its own record lists a doubt. In one of its states a bare dimer is flat, and the methods disagree on what that costs.", "r²SCAN+rVV10": -0.99, "HSE06-D3(BJ)": -0.84, "rev-vdW-DF2": -0.85, "RPBE": -0.72}, {"member": "PH₂* → PH* + H*, at the two atoms of one dimer (Si–PH₂ and Si–H)", "note": "Its own record lists a doubt. In one of its states a bare dimer is flat, and the methods disagree on what that costs.", "r²SCAN+rVV10": -0.65, "HSE06-D3(BJ)": -0.49, "rev-vdW-DF2": -0.39, "RPBE": -0.28}, {"member": "SiH₃* → SiH₂* + H*, at the two atoms of one dimer (Si–SiH₃ and Si–H)", "note": "Its own record lists a doubt. In one of its states a bare dimer is flat, and the methods disagree on what that costs.", "r²SCAN+rVV10": -0.86, "HSE06-D3(BJ)": -0.7, "rev-vdW-DF2": -0.68, "RPBE": -0.54}], "agreement": {"margin": 0.03, "all methods but RPBE": {"on_each_member's_sign": {"agree": 4, "disagree": 0}, "on_each_pair's_order": {"agree": 5, "disagree": 1}}, "all methods": {"on_each_member's_sign": {"agree": 4, "disagree": 0}, "on_each_pair's_order": {"agree": 5, "disagree": 1}}, "HSE06-D3(BJ) against r²SCAN+rVV10": {"on_each_member's_sign": {"agree": 4, "disagree": 0}, "on_each_pair's_order": {"agree": 6, "disagree": 0}, "mean_difference": 0.165, "mean_absolute_difference_as_percent_of_the_mean_size": 20.4, "mean_absolute_difference_in_changes_between_members_as_percent_of_their_mean_size": 10.5}, "rev-vdW-DF2 against r²SCAN+rVV10": {"on_each_member's_sign": {"agree": 4, "disagree": 0}, "on_each_pair's_order": {"agree": 5, "disagree": 1}, "mean_difference": 0.258, "mean_absolute_difference_as_percent_of_the_mean_size": 31.8, "mean_absolute_difference_in_changes_between_members_as_percent_of_their_mean_size": 88.6}, "RPBE against r²SCAN+rVV10": {"on_each_member's_sign": {"agree": 4, "disagree": 0}, "on_each_pair's_order": {"agree": 5, "disagree": 0, "too_close_to_tell": 1}, "mean_difference": 0.355, "mean_absolute_difference_as_percent_of_the_mean_size": 43.8, "mean_absolute_difference_in_changes_between_members_as_percent_of_their_mean_size": 54.4}}}]}